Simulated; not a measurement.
{"formula": "LaY2ScBi4", "space_group": "P2/m", "property": "relaxed structure and formation energy", "method": {"name": "r²SCAN+rVV10", "program": "our DFT code"}, "notes": ["A learned potential took the relaxation's first steps, and DFT finished it. No distortion of lower symmetry was looked for, except any that an order of spins or orbitals brings, so the crystal may be unstable against one.", "The values with spin–orbit coupling rest on a further run, with no atom moved. All the others leave it out. In our tests on six compounds, our DFT code and VASP differed by 0.01 eV per atom on average in the coupling's effect on the formation energy.", "The hull is built from a list of measured and predicted phases of these elements, in the same method. Most of those were relaxed by a learned potential and then loosely by DFT, which in a few left the potential's cell as it was.", "In our tests the cohesive energies of 22 transition metals missed by 0.4 eV per atom on average, and a compound carries its elements' errors in proportion.", "Without spin–orbit coupling, which lowers free atoms of Tl, Pb, Bi and Po, the cohesive energy is too high.", "The states at the Fermi level are averaged over about 0.1 eV.", "A label such as Y1 counts that element's sites, in the structure's order.", "Our list of phases has no other structure of this formula, so none was compared."], "structure": {"cell": {"a": 7.722, "b": 4.467, "c": 7.737, "beta": 109.47}, "sites": [["La", "1a", 0, 0, 0], ["Y", "1f", 0, 0.5, 0.5], ["Y", "1g", 0.5, 0, 0.5], ["Sc", "1e", 0.5, 0.5, 0], ["Bi", "2m", 0.264, 0, 0.7551], ["Bi", "2n", 0.2633, 0.5, 0.2542]], "relaxed_in": "r²SCAN+rVV10", "before_relaxation": {"source": "a calculated one from the Alexandria database", "space_group": "P2/m", "cell": {"a": 7.769, "b": 4.502, "c": 7.79, "beta": 109.48}, "sites": [["La", "1a", 0, 0, 0], ["Y", "1f", 0, 0.5, 0.5], ["Y", "1g", 0.5, 0, 0.5], ["Sc", "1e", 0.5, 0.5, 0], ["Bi", "2m", 0.264, 0, 0.7556], ["Bi", "2n", 0.2633, 0.5, 0.2535]]}}, "values": {"formation_energy_eV_per_atom": -1.071, "energy_above_hull_meV_per_atom": 41, "cohesive_energy_eV_per_atom": 4.49, "band_gap_eV": 0.0, "states_at_fermi_level_per_eV_per_atom": 0.12, "unenhanced_sommerfeld_coefficient_mJ_per_K2_per_mol_of_atoms": 0.29, "density_g_per_cm3": 7.9, "volume_Å3_per_atom": 31.46, "magnetic_order": "none", "formation_energy_with_spin_orbit_eV_per_atom": -1.055, "band_gap_with_spin_orbit_eV": 0.0, "states_at_fermi_level_with_spin_orbit_per_eV_per_atom": 0.16, "dimensions_of_bonding": 3, "is_polar": false, "nearest_neighbours_Å": {"Sc–Bi": 3.1, "Y–Bi": 3.1, "La–Bi": 3.21}, "neighbours": {"La": "6 Bi at 3.21 Å [octahedron]", "Y1": "6 Bi (2 at 3.21 and 4 at 3.22 Å) [octahedron]", "Y2": "6 Bi at 3.10 Å [octahedron]", "Sc": "6 Bi at 3.10 Å [octahedron]", "Bi1": "2 Sc at 3.10 Å, 3 Y (1 at 3.10 and 2 at 3.22 Å) and 1 La at 3.21 Å", "Bi2": "1 Sc at 3.10 Å, 3 Y (2 at 3.10 and 1 at 3.21 Å) and 2 La at 3.21 Å"}, "lowest_mixture_of_other_formulas": [{"formula": "YBi", "space_group": "Fm-3m", "share_of_atoms": 0.5, "formation_energy_eV_per_atom": -1.141, "structure_is_from": "the Materials Project"}, {"formula": "LaBi", "space_group": "Fm-3m", "share_of_atoms": 0.25, "formation_energy_eV_per_atom": -1.305, "structure_is_from": "the Materials Project"}, {"formula": "ScBi", "space_group": "P6_3/mmc", "share_of_atoms": 0.25, "formation_energy_eV_per_atom": -0.864, "structure_is_from": "our own calculations"}], "energy_above_that_mixture_meV_per_atom": 41}, "notes_on_the_results": {"notes": ["The formation energy is relative to double hcp La, hcp Y (ferromagnetic in r²SCAN+rVV10, unlike the real metal; the moments lower that metal by about 40 meV per Y atom), hcp Sc (ferromagnetic in r²SCAN+rVV10, unlike the real metal; the moments lower that metal by about 40 meV per Sc atom) and rhombohedral Bi.", "No lower state came from starting with parallel spins.", "Its electrons could fill whole bands, but these overlap the next by at least 0.76 eV."], "on_the_method": {"known_error": "On compounds with a large volume per atom in our tests, it missed measured formation enthalpies by 0.06 eV per atom and volumes by 1.7% on average. Its competing phases and elements may have used any of our builds. Put on one zero, their energies agreed within 0.13 meV per atom in nine of ten, but about one magnetic run in fifty ended in another state."}}, "run_times": {"relaxation_and_ground_state": ["The learned potential PET-MAD, first guess at the structure, which DFT may not use (8 atoms): 12 s on 4 vCPUs (AMD EPYC).", "Our DFT code, r²SCAN+rVV10 single point, 2 runs (8 atoms): 15 s (36 k-points, spin-polarised) and 18 s (120 k-points, light settings) on 4 vCPUs.", "Our DFT code, r²SCAN+rVV10 single point, 3 runs (8 atoms): from 10 s (120 k-points, spin-polarised, light settings) to 12 s (336 k-points) on 16 vCPUs (AMD EPYC), summing to 32 s.", "Our DFT code, r²SCAN+rVV10 relaxation (8 atoms, 144 k-points, 4 steps): 14 s on 16 vCPUs (AMD EPYC).", "Our DFT code, r²SCAN+rVV10 single point with band energies (8 atoms, 200 k-points, bands at 265 k-points): 11 s on 16 vCPUs (AMD EPYC).", "Our DFT code, r²SCAN+rVV10 single point with density of states (8 atoms, 80 k-points, 640-point k-mesh for the density of states): 11 s on 16 vCPUs (AMD EPYC).", "Our DFT code, r²SCAN+rVV10+SOC single point with density of states (8 atoms, 80 k-points, 640-point k-mesh for the density of states): 37 s on 16 vCPUs (AMD EPYC).", "Together these used 31 vCPU-minutes."]}}